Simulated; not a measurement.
{"formula": "La2Pt7", "space_group": "R-3m", "property": "orbital make-up of the electronic states", "method": {"name": "r²SCAN, with Löwdin's projections of the states", "program": "our DFT code", "known_error": "In our tests on 61 crystals, our DFT code and VASP agreed within 0.05 eV on a centre and 1 point on a share nine times in ten, but another choice of orbitals often changes a share by 10 to 60% of itself, and typically moves a centre by 0.1 eV, or by 0.3 for an early metal's d and 0.7 for a metal's p."}, "notes": ["Our DFT code projects the states on free atoms' orbitals, made orthogonal by Löwdin's method, and our own script averages over energy, so counts and shares are approximate.", "A shell's centre is the mean energy of the middle 80% of its filled states, over all its element's atoms, and its marks are the means around their 10% and 90% points. Its count includes its share of the bonds, so a formally empty shell has one too.", "Energies are from the Fermi level, and states are counted down to −12 eV, or −17 for La 5d. A shell may have gaps between its marks, so its centre is a mean and needn't be a level. Weight in a distant band can pull a mark far out, and the centre too.", "Densities of states are of both spins, and are converged to about 5%, except beside narrow peaks and in dips. Those at the Fermi level are averaged over about 0.1 eV, so beside a steep edge they take in its tail.", "The rest of the states lies in shells that aren't named, such as most elements' outer s, or in no orbital, as between the atoms. Most metals' empty p shells aren't projected on, so their neighbours' counts and shares take in part of that weight.", "The d shell of La is wide enough to take in part of the neighbours' states, so its weight in the filled states and at the Fermi level can be too high.", "The f shell of La is empty in the free atom, so its count is mixed in from other states, and its weight in the filled states and at the Fermi level depends much on the projection.", "These states are calculated without spin–orbit coupling, which would split Pt 5d."], "structure": {"cell": {"a": 5.462, "c": 39.988}, "sites": [["La", "6c", 0, 0, 0.3528], ["La", "6c", 0, 0, 0.45], ["Pt", "3a", 0, 0, 0], ["Pt", "6c", 0, 0, 0.1117], ["Pt", "6c", 0, 0, 0.222], ["Pt", "9d", 0.5, 0, 0.5], ["Pt", "18h", 0.1651, 0.8349, 0.7226]], "relaxed_in": "r²SCAN", "starting_structure": "a calculated one from the Alexandria database"}, "values": {"filled_shells": {"La 5d": {"electrons_per_atom": 2.1, "centre_eV": -3.41, "lower_mark_eV": -6.1, "upper_mark_eV": -0.8}, "La 4f": {"electrons_per_atom": 0.2, "centre_eV": -2.42, "lower_mark_eV": -5.0, "upper_mark_eV": -0.5}, "Pt 5d": {"electrons_per_atom": 8.9, "centre_eV": -3.42, "lower_mark_eV": -5.6, "upper_mark_eV": -1.2}}, "states_at_the_fermi_level_per_eV_per_atom": 0.85, "mean_states_per_eV_per_atom_in_ranges_from_the_fermi_level": {"−1.5 to 0 eV": 0.76, "−0.3 to 0 eV": 0.59, "0 to 0.3 eV": 0.77, "0 to 1.5 eV": 0.51}, "shares_at_the_fermi_level_percent": {"Pt 5d": 69, "La 5d": 12, "La 4f": 2, "the rest": 17}, "states_at_the_fermi_level_per_eV_per_atom_of_its_element": {"La 5d": 0.44, "La 4f": 0.062, "Pt 5d": 0.76}}, "ground_state": {"method": "r²SCAN", "program": "our DFT code", "energy_above_hull_meV_per_atom": 0, "magnetic_order": "none"}, "notes_on_the_results": {"notes": ["Within 1.5 eV of the Fermi level the density of states, per eV and atom and averaged over about 0.1 eV, is highest (1.48) at the lower end of that range. Within 1.5 eV of the Fermi level it is lowest (0.28) at +0.55 eV.", "The remaining notes are on the crystal's structure and ground state.", "An estimate puts this formula's other structure higher. It rests on a stored DFT result in VASP's r²SCAN, shifted by a fit to the scale of our DFT code's r²SCAN. Only the shift depends on a structure that a learned potential relaxed."]}, "run_times": {"this_property": ["Our DFT code, r²SCAN single point with density of states (18 atoms, 8×8×8 k-mesh, 14×14×14 k-mesh for the density of states): 79 s on 16 vCPUs (AMD EPYC)."]}}